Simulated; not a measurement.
{"formula": "PbBr2", "space_group": "Pnma", "property": "relaxed structure and ground state", "method": {"name": "r²SCAN+D4", "program": "dft", "in_general": "The crystal is relaxed with density functional theory in a plane-wave PAW code, using r²SCAN+D4, with spin. That is r²SCAN, a meta-GGA functional, with the D4 correction for dispersion forces. DFT starts from a learned potential's guess (PET-MAD or PET-OMat) where that lies near the starting structure, and from the starting structure too where the guess goes far. A few collinear magnetic orders are tried wherever a moment survives, and the relaxation keeps the starting symmetry unless such an order lowers it. All this is at 0 K, for perfectly ordered crystals, without zero-point energy, spin–orbit coupling or a Hubbard U. D4 adds an attraction between pairs of atoms, whose strength goes by their elements, their numbers of neighbours and their estimated charges, and a term for triples. For many elements the pairs' strength can change abruptly with the number of neighbours, which put steps of up to 40 meV per atom in the energies of their measured crystals as we scaled the cells. Such steps turned up with Be, Na, Mg, K, Ca, Cr, Mn, Fe, Co, Ni, Rb, Sr, Tc, Ru, Pd, In, Sn, Cs, Ba, Eu, Re, Os, Tl and Pb, though seldom with some of them. Smaller ones, of up to about 7 meV per atom, also turned up with some of the other elements, most often Mo and W.", "caveats": ["Spin–orbit coupling, which is left out, may narrow this gap. In our tests on 186 insulators with lead, pooled over methods from PBE and r²SCAN to hybrids and G₀W₀, it took 0.3 eV off the gap in the median, and up to 1.4."]}, "notes": ["The dispersion term of r²SCAN+D4 can change abruptly with an atom's number of neighbours. As we scaled measured crystals' cells, this put steps of up to 13 meV per atom in the energies of some with Pb. We didn't check this crystal or its elements' references for such a step. One could make its cell and energy wrong."], "values": {"volume_Å3_per_atom": 30.77, "density_g_per_cm3": 6.6, "formation_energy_eV_per_atom": -1.064, "band_gap_eV": 3.56, "least_direct_gap_eV": 3.68, "magnetic_order": "none"}, "structure": {"cell": {"a": 8.069, "b": 4.732, "c": 9.67}, "sites": [["Pb", "4c", 0.2335, 0.25, 0.0852], ["Br", "4c", 0.015, 0.25, 0.8404], ["Br", "4c", 0.1417, 0.25, 0.4189]], "relaxed_in": "r²SCAN+D4", "starting_structure": "a measured one from the Crystallography Open Database", "before_relaxation": {"space_group": "Pnma", "cell": {"a": 8.068, "b": 4.767, "c": 9.466}, "sites": [["Pb", "4c", 0.235, 0.25, 0.087], ["Br", "4c", 0.02, 0.25, 0.83], ["Br", "4c", 0.14, 0.25, 0.43]]}}, "measured": ["Measured at an unlisted temperature: a = 8.068 Å, b = 4.767 Å and c = 9.466 Å (Wyckoff, Crystal Structures, volume 1, 1963; COD 9009196). The relaxed volume is 1.4% larger. In the measured cell, the relaxed fractional coordinates put every atom within 0.11 Å of its measured place."], "notes_on_the_results": {"notes": ["Relaxed PbBr₂: space group Pnma, 12 atoms in the primitive cell, 30.77 Å³ per atom, 6.60 g/cm³", "Neighbours: Pb has 7 Br at 2.95 to 3.31 Å. Br1 has 3 Pb (1 at 2.95 and 2 at 3.18 Å). Br2 has 4 Pb (2 at 3.03, 1 at 3.29 and 1 at 3.31 Å).", "Formation energy: −1.064 eV per atom, from fcc Pb (space group Fm-3m) and solid Br₂ (space group Cmce).", "Magnetism: no moments survive from a start with parallel spins.", "Band gap (r²SCAN+D4): 3.56 eV, indirect, from a point near k = (0.41, 0.43, 0.04) to a point near k = (0.38, 0, 0.41). The least direct gap is 3.68 eV, at a point near k = (0.38, 0, 0.37). Spin–orbit coupling, which is left out, may narrow this gap. In our tests on 186 insulators with lead, pooled over methods from PBE and r²SCAN to hybrids and G₀W₀, it took 0.3 eV off the gap in the median, and up to 1.4. Here k is in the reciprocal axes of the conventional cell."]}, "run_times": {"this_calculation": ["r²SCAN+D4 single point (12 atoms, 45 k-points, spin-polarised): 28 s on 4 vCPUs (AMD EPYC).", "r²SCAN+D4 relaxation (12 atoms, 45 k-points, 8 steps): 48 s on 4 vCPUs (AMD EPYC).", "r²SCAN+D4 relaxation (12 atoms, 108 k-points, 2 steps): 15 s on 16 vCPUs (Intel Xeon).", "r²SCAN+D4 single point with band energies, 3 runs (12 atoms, 45 k-points): from 5 s (bands at 52 k-points) to 9 s (bands at 67 k-points) on 16 vCPUs (AMD EPYC), summing to 21 s.", "r²SCAN+D4 single point with band energies (12 atoms, 45 k-points, bands at 20 k-points): 8 s on 4 vCPUs (AMD EPYC).", "Together these used 15 vCPU-minutes."]}}